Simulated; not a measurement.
{"formula": "Fe2RhSe4", "space_group": "C2/m", "property": "magnetic ordering temperature, exchange couplings and magnons", "method": {"name": "r²SCAN linear response, with a classical Monte Carlo", "program": "The DFT code and UppASD 6.0.2"}, "notes": ["These values belong to the calculated collinear order, which may well not be the real one, and another order would have others.", "The spins are turned slightly, with all the electrons free to relax, and the energy is mapped on E = −Σ J e·e over pairs of unit vectors, so a positive J favours parallel spins.", "The model leaves out anisotropy, which can hold a collinear order against a small gain.", "The Curie–Weiss temperature is much rougher than an ordering temperature, and can have the wrong sign where couplings compete.", "A coupling's neighbours are the number of such pairs that an atom of its first site has, on average.", "The remaining notes are on the crystal's structure and ground state.", "Without a U, r²SCAN+rVV10 can turn an insulating sulfide or selenide with moments into a metal, as r²SCAN did GaV₄S₈ in our tests, though most such metals had no gap in HSE06 either.", "r²SCAN+rVV10 can give a metal moments that are too large, or that the real one lacks, and can choose the wrong order."], "caution": "Some of these results are doubtful; see the notes after them.", "values": {"neel_temperature_K": null, "mean_field_temperature_K": null, "curie_weiss_temperature_K": 143, "model_keeps_the_order": false, "magnon_bandwidth_meV": null, "mean_spins_with_what_they_induce_μB": {"Fe": 3.14}, "chief_couplings": [{"pair": "Fe–Fe", "distance_Å": 2.69, "neighbours": 1, "spins": "parallel", "J_meV": 89.0}, {"pair": "Fe–Fe", "distance_Å": 2.69, "neighbours": 1, "spins": "opposed", "J_meV": -60.5}, {"pair": "Fe–Fe", "distance_Å": 3.41, "neighbours": 2, "spins": "opposed", "J_meV": 1.7}, {"pair": "Fe–Fe", "distance_Å": 5.52, "neighbours": 1, "spins": "opposed", "J_meV": -7.8}, {"pair": "Fe–Fe", "distance_Å": 5.52, "neighbours": 1, "spins": "parallel", "J_meV": 4.9}, {"pair": "Fe–Fe", "distance_Å": 5.6, "neighbours": 1, "spins": "parallel", "J_meV": -6.5}, {"pair": "Fe–Fe", "distance_Å": 6.56, "neighbours": 1, "spins": "opposed", "J_meV": -7.8}, {"pair": "Fe–Fe", "distance_Å": 6.56, "neighbours": 1, "spins": "opposed", "J_meV": 3.8}, {"pair": "Fe–Fe", "distance_Å": 6.83, "neighbours": 2, "spins": "parallel", "J_meV": 7.3}, {"pair": "Fe–Fe", "distance_Å": 6.91, "neighbours": 1, "spins": "parallel", "J_meV": 7.0}, {"pair": "Fe–Fe", "distance_Å": 8.18, "neighbours": 2, "spins": "parallel", "J_meV": 5.9}, {"pair": "Fe–Fe", "distance_Å": 8.18, "neighbours": 2, "spins": "opposed", "J_meV": 1.2}]}, "structure": {"cell": {"a": 12.77, "b": 3.413, "c": 6.235, "beta": 89.66}, "sites": [["Fe", "4i", 0.2076, 0, 0.1423], ["Rh", "2a", 0, 0, 0], ["Se", "4i", 0.1641, 0, 0.7634], ["Se", "4i", 0.4278, 0, 0.74]], "relaxed_in": "r²SCAN+rVV10", "starting_structure": "a calculated one from the Alexandria database"}, "ground_state": {"method": "r²SCAN+rVV10", "program": "dft", "energy_above_hull_meV_per_atom": 99, "magnetic_order": "antiferromagnetic"}, "notes_on_the_results": {"notes": ["With all its spins parallel, the crystal lies 35 meV per spin above this order in r²SCAN+rVV10, which is far more than in the model. So its spins don't follow the model, and none of these values can be relied on.", "In this calculation it is a metal.", "All of one atom's couplings add up to: Fe +181 meV. In such a sum each counts as positive where it favours this order. The model fades them out between 12 and 24 Å, and each sum is of the faded ones, though the chief couplings are given whole. Pairs that the crystal's symmetry relates have different couplings in this order, which no Heisenberg model on a rigid lattice would give. One cause may be that the order strains the cell, so that the pairs' lengths differ from those listed by up to 0.18 Å. The couplings are therefore averaged for all but the magnons, and then add up to: Fe +21.0 meV. In the model, parallel spins lie 8.0 meV per spin below this order, with the structure held.", "Cooled in UppASD, the model ends in a spiral or canted state, 22 meV per spin below this order. That gain is 67.9% of the cooled state's energy. In that state the Fe–Fe pairs at 2.69 Å that are opposed in this order have a mean cosine of +0.96, and the Fe–Fe pairs at 8.18 Å that are opposed in this order have a mean cosine of +0.12.", "In a classical Monte Carlo (UppASD) the cooled state orders at 187 K, against 253 K in mean field. Since that state isn't the collinear order that was calculated, neither of its temperatures is given as a value. Couplings from small turns may not hold so far from the calculated order, so they suggest only that turning some spins would lower it.", "The response is on a k-mesh of 384 points, with a smearing of 0.1 eV.", "A metal's distant couplings converge slowly. In our test on 142 metals of up to 16 atoms, by the force theorem, a k-mesh 1.5 times as fine, with the couplings faded out by 36 Å, changed the mean-field temperature by a median 1%. It changed those stiffnesses and magnon speeds that we would give as values by a median 3%, and one in ten by over 14%, and it reversed the order's stability against small turns in 9 of the metals.", "The remaining notes are on the crystal's structure and ground state.", "In its magnetic order, a distortion strains the crystal by up to 1.0% and shifts atoms by up to 0.09 Å, which is averaged out in the structure that is given."]}, "run_times": {"this_property": ["r²SCAN single point (14 atoms, 64 k-points, spin-polarised, light settings): 11 s on 16 vCPUs (AMD EPYC).", "r²SCAN single point with exchange couplings (14 atoms, 384 k-points, spin-polarised): 21 min on 16 vCPUs (Intel Xeon).", "UppASD, classical Heisenberg Monte Carlo temperature scan with the model's ground state and spin waves (4 spins and 1,722 couplings per cell, supercells of some thousands of spins): 6.8 min on 2 vCPUs (AMD EPYC).", "Together these used 5.8 vCPU-hours."]}}